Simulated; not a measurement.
{"material": "amorphous SiO₂/largely crystalline HfO₂ with an oxide layer of 75% Tc and 25% Te", "family": "dipole layers between amorphous silica and largely crystalline hafnia", "design": {"dopant": "Te", "codopant": "Tc", "share": 75}, "added_cations_1e14_per_cm2": {"Tc": 5.44, "Te": 1.81}, "method": "Learned potentials made this structure. NEP89 quenched the two films, and PET-MAD relaxed them, and then, with every mass set to 25 u, melted the middle of the stack at 5000 K, held it at 3200 K for 4.5 ps, cooled it to 1400 K in 9 ps and then to 100 K, and relaxed it. r²SCAN at 500 eV (PAW, Γ point, dipole correction) then relaxed it for up to 12 steps, towards 0.12 eV/Å. Atoms tagged 0 stayed where the potentials put them, and those tagged 2 moved as one body. The undoped stacks' and crystalline oxides' values were calculated beforehand in the DFT code, with the same PAW files. A threshold shift is the vacuum step of a blank, which is the same stack with a layer of HfO₂, less this stack's. In trials with Tc alone, no chain of bonds joined the silica to the hafnia in 8 of 11 cells. The shift of such a cell is that of two separate faces with the oxide between them, and not of a bonded gate stack.", "check_against_measurements": "This method missed its check: for six elements, differences between mean shifts were 0.32 V off, where 0.25 was allowed and predicting no change gives 0.44. That supports a large change's direction, and not its size. The other quantities are unchecked. No measured shift was compared for Tc. No measured shift was compared for Te.", "limits": "There is no silicon channel, gate metal or fixed charge, and the layer was put at the interface by hand. The potentials have no explicit long-range electrostatics. PET-MAD's energies favour large dipoles more than r²SCAN's do, so it probably exaggerates differences between layers. The slab's free faces can set its gap. The melt's height is fixed by an assumed volume for each oxide, which the added thickness mostly repeats.", "note": "This is one small glass. Its step scatters from glass to glass by 0.6 to 1.2 V, depending on the layer, so only the mean of many is a prediction. A state's shares are as the DFT code divides it among the atoms, and another division would give other shares.", "zero_of_the_shifts": "The blank only adds HfO₂ to HfO₂, which should shift nothing, yet its vacuum step lies 0.26 ± 0.05 V from that of the stack with no layer, for an unknown cause. So the zero of these shifts is unsure by about that much, and those from the blank were mostly more negative than the measured ones.", "r2SCAN": {"vacuum_step_hafnia_less_silica_eV": 0.173, "slab_gap_eV": 1.543, "highest_filled_state_shares": {"O": 0.95, "Si": 0.0, "Hf": 0.05, "Tc": 0.0, "Te": 0.0}, "lowest_empty_state_shares": {"O": 0.49, "Si": 0.0, "Hf": 0.02, "Tc": 0.48, "Te": 0.0}, "threshold_shift_V": -1.601, "largest_force_left_eV_per_angstrom": 1.524, "dopants": {"Tc": {"effective_coordination_number": 3.9, "oxygen_bond_angstrom": 1.716, "share_of_its_oxygens_on_Si": 0.0, "share_of_its_oxygens_on_Hf": 0.46}, "Te": {"effective_coordination_number": 3.22, "oxygen_bond_angstrom": 1.912, "share_of_its_oxygens_on_Si": 0.33, "share_of_its_oxygens_on_Hf": 0.33}}, "Si_O_Si_bridges": 47, "oxygens_on_one_Si": 2, "O_O_bonds": 0}, "structure_from_the_learned_potentials": {"cell_angstrom": [10.5, 10.5, 32.0], "elements": "O Si Si Si O O O Si O O O Si Si O Si O Si Si Si O Si O O Si O O O Si Si O O O O O Si O O Si O O Si O O O O Si O O Si O O O O Si O Si O O O Si Si O O Si O O O O O O O O O O O O O O O Hf O O O Hf O O O Hf O O Hf O Hf O O O O Hf O O O Hf O O Hf O O Hf Hf Hf O O O Hf O Hf O O O O O Hf Hf Hf Hf O O O Hf Hf O O Hf O O O Hf Hf Hf O Hf O O O O O O O O O O O Tc O O Te O O O O O O Tc O O O O Tc Tc O Tc O O O Tc Te O", "tags": "001111000001101110010001101001100011101001111100110101001111100011011110122121111112121212212111211222211221211221212212121221111222122211212221111111111111111111111111111111111", "positions_angstrom": [[3.377, 3.662, 5.985], [4.443, 4.417, 6.969], [7.15, 6.561, 9.137], [2.338, 3.996, 14.235], [7.451, 7.01, 12.276], [9.57, 3.149, 15.457], [4.053, 10.207, 8.434], [3.452, 9.07, 7.431], [10.32, 10.194, 5.798], [0.429, 7.787, 7.082], [9.6, 4.135, 7.296], [2.039, 0.259, 11.234], [4.576, 0.41, 9.782], [0.727, 4.237, 5.341], [4.554, 4.806, 12.651], [4.282, 1.979, 9.934], [0.771, 8.022, 11.528], [1.226, 7.245, 8.43], [0.24, 4.218, 8.415], [3.976, 6.293, 12.977], [5.361, 7.169, 6.913], [0.87, 9.965, 8.253], [9.397, 2.346, 5.308], [8.246, 8.138, 11.412], [1.014, 0.933, 10.102], [4.699, 8.564, 6.527], [7.94, 1.99, 10.843], [9.644, 3.925, 5.709], [10.428, 0.563, 8.928], [1.316, 9.5, 11.888], [9.002, 0.07, 9.521], [4.219, 6.012, 6.846], [7.773, 5.666, 7.941], [6.551, 6.678, 5.921], [1.351, 2.856, 11.75], [4.289, 4.379, 11.117], [9.886, 3.708, 9.696], [0.819, 9.331, 6.753], [1.818, 2.876, 15.315], [2.749, 7.837, 8.268], [1.814, 3.294, 6.188], [8.138, 7.648, 9.842], [2.138, 1.519, 12.263], [4.55, 5.261, 16.81], [6.149, 4.812, 12.845], [2.588, 6.738, 13.696], [6.019, 4.172, 6.576], [0.948, 5.666, 8.526], [7.706, 0.4, 10.468], [6.191, 0.239, 9.881], [9.992, 1.498, 7.675], [9.738, 8.02, 11.962], [1.41, 1.772, 5.777], [3.668, 3.46, 9.951], [2.364, 9.515, 6.302], [7.235, 5.285, 6.431], [2.749, 8.067, 14.599], [2.072, 3.415, 10.386], [0.833, 7.733, 9.941], [9.073, 3.17, 11.011], [7.213, 5.463, 11.83], [4.112, 3.984, 8.494], [5.928, 7.349, 8.441], [10.37, 1.303, 6.094], [6.663, 5.541, 10.296], [10.27, 2.49, 11.841], [1.483, 3.366, 7.786], [7.758, 9.69, 11.577], [3.548, 10.266, 10.882], [8.485, 4.457, 11.784], [1.544, 6.982, 12.488], [8.346, 4.826, 5.315], [4.198, 0.707, 17.617], [3.391, 5.483, 24.875], [10.39, 0.232, 24.872], [3.061, 5.047, 21.709], [6.889, 8.01, 24.685], [5.633, 4.154, 22.07], [2.271, 7.935, 20.526], [1.851, 0.639, 21.495], [5.038, 6.632, 22.963], [1.198, 9.658, 22.502], [5.126, 1.524, 19.819], [10.39, 4.009, 26.26], [2.936, 2.53, 21.073], [8.639, 2.715, 26.632], [8.604, 1.477, 23.076], [1.64, 1.345, 25.154], [8.655, 3.944, 22.429], [5.139, 7.967, 26.64], [3.391, 4.007, 26.257], [5.347, 9.376, 23.3], [5.142, 1.344, 25.154], [8.982, 6.621, 22.96], [1.414, 6.86, 23.004], [8.606, 9.346, 23.152], [3.389, 2.756, 24.671], [10.344, 8.262, 22.648], [5.14, 1.827, 23.008], [1.644, 5.155, 26.691], [3.39, 0.229, 24.869], [8.64, 6.601, 25.172], [1.639, 2.715, 26.625], [7.375, 2.655, 20.427], [1.982, 4.157, 20.034], [8.64, 10.412, 26.688], [10.391, 5.485, 24.879], [6.073, 6.014, 21.315], [10.389, 9.264, 26.267], [1.013, 7.33, 19.189], [0.146, 1.007, 16.934], [5.14, 2.714, 26.626], [10.383, 2.76, 24.673], [10.282, 1.644, 18.833], [5.141, 5.154, 26.69], [9.6, 5.541, 21.401], [10.381, 8.011, 24.686], [8.637, 7.968, 26.647], [1.436, 3.976, 12.899], [6.889, 2.758, 24.672], [5.778, 5.171, 19.126], [8.64, 1.348, 25.157], [6.998, 2.532, 22.357], [5.142, 6.596, 25.168], [6.892, 4.007, 26.26], [1.312, 2.789, 18.846], [6.864, 0.231, 21.657], [4.564, 6.806, 20.395], [7.514, 3.926, 18.983], [3.39, 9.263, 26.264], [6.892, 5.483, 24.877], [1.641, 10.41, 26.685], [10.192, 2.604, 22.608], [5.139, 10.41, 26.686], [1.637, 7.968, 26.639], [8.642, 5.156, 26.692], [3.203, 7.026, 22.071], [3.812, 3.312, 22.645], [6.89, 9.262, 26.266], [0.279, 5.274, 16.891], [1.64, 6.597, 25.168], [6.891, 0.23, 24.872], [3.388, 8.008, 24.683], [0.582, 4.077, 21.582], [7.249, 8.147, 18.711], [2.421, 0.217, 19.45], [9.207, 5.815, 14.772], [3.857, 3.775, 13.691], [0.436, 5.5, 19.649], [9.053, 10.338, 18.925], [2.174, 5.536, 14.73], [6.351, 2.714, 17.697], [4.436, 6.063, 18.289], [9.166, 3.104, 18.37], [2.708, 5.854, 18.757], [2.904, 9.204, 16.14], [7.92, 5.464, 20.329], [1.612, 1.827, 23.095], [1.873, 0.02, 15.207], [9.849, 7.799, 17.909], [5.102, 9.328, 19.337], [7.964, 5.077, 17.116], [8.533, 8.941, 17.988], [10.104, 7.597, 20.742], [3.734, 3.422, 18.533], [1.814, 8.383, 17.38], [3.843, 10.308, 21.543], [6.892, 9.312, 22.621], [4.646, 2.386, 17.508], [6.917, 7.969, 21.52], [4.186, 0.114, 19.856], [8.094, 9.41, 16.431], [0.046, 1.369, 20.896], [4.344, 2.717, 15.911], [9.373, 4.804, 16.098], [0.478, 1.48, 15.185], [4.696, 7.621, 17.746]]}, "structure_after_r2SCAN": {"cell_angstrom": [10.5, 10.5, 32.0], "elements": "O Si Si Si O O O Si O O O Si Si O Si O Si Si Si O Si O O Si O O O Si Si O O O O O Si O O Si O O Si O O O O Si O O Si O O O O Si O Si O O O Si Si O O Si O O O O O O O O O O O O O O O Hf O O O Hf O O O Hf O O Hf O Hf O O O O Hf O O O Hf O O Hf O O Hf Hf Hf O O O Hf O Hf O O O O O Hf Hf Hf Hf O O O Hf Hf O O Hf O O O Hf Hf Hf O Hf O O O O O O O O O O O Tc O O Te O O O O O O Tc O O O O Tc Tc O Tc O O O Tc Te O", "tags": "001111000001101110010001101001100011101001111100110101001111100011011110122121111112121212212111211222211221211221212212121221111222122211212221111111111111111111111111111111111", "positions_angstrom": [[3.377, 3.662, 5.985], [4.443, 4.417, 6.969], [7.162, 6.574, 9.134], [2.5, 4.115, 14.321], [7.48, 7.053, 12.266], [9.94, 3.466, 15.472], [4.053, 10.207, 8.434], [3.452, 9.07, 7.431], [10.32, 10.194, 5.798], [0.429, 7.787, 7.082], [9.6, 4.135, 7.296], [2.048, 0.288, 11.215], [4.58, 0.412, 9.782], [0.727, 4.237, 5.341], [4.658, 4.858, 12.671], [4.254, 1.973, 9.904], [0.794, 8.051, 11.504], [1.226, 7.245, 8.43], [0.24, 4.218, 8.415], [4.065, 6.36, 12.901], [5.361, 7.169, 6.913], [0.87, 9.965, 8.253], [9.397, 2.346, 5.308], [8.276, 8.165, 11.397], [1.026, 0.964, 10.084], [4.699, 8.564, 6.527], [8.006, 2.001, 10.902], [9.644, 3.925, 5.709], [10.428, 0.563, 8.928], [1.31, 9.536, 11.861], [9.001, 0.085, 9.525], [4.219, 6.012, 6.846], [7.773, 5.666, 7.941], [6.551, 6.678, 5.921], [1.426, 2.9, 11.828], [4.386, 4.328, 11.164], [9.908, 3.685, 9.69], [0.819, 9.331, 6.753], [2.125, 3.031, 15.465], [2.749, 7.837, 8.268], [1.814, 3.294, 6.188], [8.145, 7.679, 9.824], [2.192, 1.528, 12.255], [4.8, 5.665, 16.422], [6.246, 4.856, 12.869], [2.684, 6.848, 13.618], [6.019, 4.172, 6.576], [0.948, 5.666, 8.526], [7.722, 0.43, 10.487], [6.202, 0.288, 9.904], [9.992, 1.498, 7.675], [9.764, 8.034, 11.949], [1.41, 1.772, 5.777], [3.704, 3.479, 9.975], [2.364, 9.515, 6.302], [7.235, 5.285, 6.431], [2.788, 8.253, 14.41], [2.115, 3.481, 10.449], [0.812, 7.756, 9.918], [9.134, 3.194, 11.039], [7.281, 5.501, 11.832], [4.112, 3.984, 8.494], [5.928, 7.349, 8.441], [10.37, 1.303, 6.094], [6.695, 5.572, 10.309], [10.342, 2.568, 11.892], [1.483, 3.366, 7.786], [7.775, 9.709, 11.578], [3.558, 10.264, 10.88], [8.56, 4.512, 11.764], [1.621, 7.006, 12.409], [8.346, 4.826, 5.315], [5.212, 0.551, 17.405], [4.149, 5.986, 24.79], [11.148, 0.735, 24.787], [3.704, 5.432, 21.739], [7.648, 8.513, 24.6], [6.373, 4.492, 21.747], [3.023, 8.269, 20.421], [2.533, 1.186, 21.276], [5.772, 7.06, 22.932], [1.841, 10.19, 22.236], [5.93, 1.863, 19.648], [11.149, 4.512, 26.176], [3.667, 3.016, 20.849], [9.397, 3.218, 26.547], [9.352, 1.99, 23.004], [2.398, 1.849, 25.07], [9.286, 4.421, 22.273], [5.898, 8.471, 26.555], [4.149, 4.51, 26.172], [6.075, 9.859, 23.238], [5.9, 1.848, 25.07], [9.706, 7.068, 22.827], [2.169, 7.392, 22.93], [9.37, 9.815, 23.109], [4.147, 3.259, 24.586], [11.091, 8.72, 22.556], [5.928, 2.288, 22.916], [2.402, 5.658, 26.606], [4.148, 0.732, 24.784], [9.398, 7.104, 25.087], [2.398, 3.218, 26.54], [8.555, 2.959, 20.174], [2.548, 4.618, 20.034], [9.399, 10.915, 26.604], [11.149, 5.988, 24.794], [6.807, 6.47, 21.342], [11.148, 9.768, 26.182], [1.71, 7.805, 19.096], [0.448, 1.476, 17.243], [5.899, 3.217, 26.542], [11.141, 3.263, 24.589], [10.467, 2.377, 19.023], [5.899, 5.657, 26.605], [10.155, 6.052, 21.18], [11.14, 8.515, 24.601], [9.396, 8.472, 26.562], [1.559, 3.955, 13.027], [7.647, 3.261, 24.587], [6.08, 5.161, 18.762], [9.398, 1.851, 25.072], [7.775, 2.933, 22.156], [5.901, 7.1, 25.083], [7.65, 4.51, 26.175], [1.722, 3.255, 18.941], [7.635, 0.707, 21.619], [5.322, 7.032, 20.345], [7.975, 4.275, 18.818], [4.149, 9.766, 26.179], [7.651, 5.986, 24.792], [2.4, 10.913, 26.601], [10.908, 3.166, 22.568], [5.898, 10.913, 26.602], [2.396, 8.472, 26.554], [9.4, 5.659, 26.608], [3.938, 7.391, 21.972], [4.521, 3.688, 22.507], [7.649, 9.766, 26.181], [0.3, 6.047, 16.621], [2.399, 7.101, 25.084], [7.65, 0.733, 24.787], [4.146, 8.511, 24.598], [1.187, 4.701, 21.551], [8.208, 8.437, 18.72], [3.274, 0.601, 19.291], [9.211, 5.846, 14.468], [4.012, 3.884, 13.788], [1.04, 5.998, 19.498], [9.338, 10.991, 19.12], [2.297, 5.682, 14.698], [7.083, 2.831, 17.424], [4.998, 6.282, 17.978], [9.702, 3.914, 18.08], [3.357, 6.096, 18.68], [3.394, 9.404, 15.86], [8.426, 5.838, 20.098], [2.428, 2.349, 22.936], [2.064, 0.188, 15.495], [10.825, 8.92, 17.912], [5.921, 9.598, 19.472], [8.061, 5.423, 16.881], [9.209, 9.606, 18.07], [10.776, 8.077, 20.626], [4.328, 3.175, 17.517], [2.724, 8.43, 17.261], [4.55, 10.863, 21.493], [7.642, 9.781, 22.602], [5.518, 2.192, 16.916], [7.663, 8.44, 21.509], [4.996, 0.45, 19.809], [8.624, 10.074, 16.557], [0.668, 1.917, 20.921], [5.442, 2.192, 15.252], [9.539, 5.161, 15.966], [0.701, 1.735, 15.45], [5.557, 7.82, 17.698]]}, "run_times": ["melt and quench of 2 cells with the learned potential PET-MAD, 64 runs (177 atoms): 2,347 to 5,969 s each on 4 vCPUs (AMD EPYC, Intel Xeon).", "r²SCAN relaxation, 125 runs (177 atoms): 145 to 1,381 s each on 16 vCPUs (AMD EPYC, Intel Xeon).", "HSE06 single point, 3 runs (177 atoms): 746 to 1,164 s each on 16 vCPUs (AMD EPYC)."]}